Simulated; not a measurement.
{"formula": "Sn3GeTe4", "space_group": "R3m", "property": "Pockels effect", "method": {"name": "r²SCAN perturbation theory for χ⁽²⁾, the Raman tensors and the Born charges, and r²SCAN+rVV10 finite displacements for the vibrations at Γ, in a clamped cell at 0 K and at low optical frequency", "program": "The DFT code, with our own scripts for combining those by Veithen, Gonze and Ghosez's formula", "known_error": "The error of these figures isn't known, since our tests against measurement counted no such run."}, "notes": ["If spin–orbit coupling, which this response leaves out, makes the real gap narrower than r²SCAN's is without it, the electrons' response is probably larger, and if it closes or inverts the gap these values don't hold.", "Where a cation has a lone pair, as Pb, Bi and Sn can, r²SCAN can greatly overstate the polar distortion, as it did in PbTiO₃ and Sn₂P₂S₆.", "The remaining notes are on the crystal's structure and ground state.", "The ground state's two gaps alone don't show whether spin–orbit coupling has inverted the bands.", "With spin–orbit coupling a gap in r²SCAN+rVV10 is usually too narrow, unless the bands are inverted, so it needn't be nearer the real one than the gap without."], "caution": "Some of these results are doubtful; see the notes after them.", "values": {"largest_r_pm_per_V": null, "largest_n3r_pm_per_V": null, "largest_n3r_over_the_permittivity_along_the_field_pm_per_V": null}, "structure": {"cell": {"a": 8.819, "c": 11.111}, "sites": [["Sn", "9b", 0.1669, 0.8331, 0], ["Ge", "3a", 0, 0, 0.6442], ["Te", "3a", 0, 0, 0.1822], ["Te", "9b", 0.1613, 0.8387, 0.518]], "relaxed_in": "r²SCAN+rVV10", "starting_structure": "an ordered model of a disordered alloy, made by putting other elements into a structure from the Materials Project or the Crystallography Open Database and relaxing it with the learned potential PET-OMat"}, "ground_state": {"method": "r²SCAN+rVV10", "program": "dft", "energy_above_hull_meV_per_atom": 19, "magnetic_order": "none"}, "notes_on_the_results": {"notes": ["This run failed a check, so its figures are only in these notes, as calculated, and aren't given as values. In r²SCAN+rVV10 the gap is only 0.24 eV, under our limit of 0.3 eV, below which a response of third order may be far off. In r²SCAN+rVV10 the least direct gap is only 0.24 eV, under our limit of 0.7 eV, below which a response of third order depends strongly on the gap, and may not be converged. In r²SCAN+rVV10 the least direct gap is only 0.24 eV, under our limit of 0.3 eV, below which the response to a field may not be converged.", "The electrons' response keeps r²SCAN's own gap, which is about 0.3 eV on its k-mesh, though a mesh can miss the band edges. The cell is clamped, as above its acoustic resonances, so the part that a piezoelectric strain adds is left out.", "r in pm/V, with its electrons' and its ions' parts in brackets, and x along a and z along c: r₅₁ = −33.3 (−3.98, −29.4), r₃₃ = −16.1 (+3.22, −19.3), r₁₃ = −13.7 (−3.69, −10.1), r₂₂ = +11.1 (+2.70, +8.37), and symmetry gives the rest.", "The largest coefficient for any polarisation of the light and direction of the field is 42.0 pm/V, for light polarised at θ = 49° from z and φ = 30° from x, and a field at θ = 69° from z and φ = 30° from x. The clamped permittivity along that field is 185.", "Of that coefficient, taken as positive, the electrons give +5.40 pm/V and the ions +36.6. The ions' largest parts come from the vibrations at 50 cm⁻¹ (+13.2 pm/V, with its kinetic energy 69% on Sn and 30% on Te) and 66 cm⁻¹ (+11.3 pm/V, with 72% on Te and 19% on Sn).", "The electrons' refractive index n at low frequency is 6.356 for light polarised across c and 6.115 along it. A field E changes the refractive index n by −n³rE/2.", "The product n³r reaches 10278 pm/V, for about the same light and field as r.", "The ratio of n³r to the clamped permittivity along the field reaches 66.6 pm/V, for light polarised at θ = 51° from z and φ = 30° from x, and a field at θ = 32° from z and φ = 30° from x. There n is 6.258, the clamped permittivity is 122, and r is 33.2 pm/V, of which the electrons give +3.75 pm/V and the ions +29.5. The ions' largest parts come from the vibrations at 81 cm⁻¹ (+7.50 pm/V, with its kinetic energy 56% on Te and 43% on Sn) and 50 cm⁻¹ (+7.41 pm/V, with 69% on Sn and 30% on Te).", "The remaining notes are on the crystal's structure and ground state.", "In r²SCAN+rVV10, a gap as narrow as this crystal's is often half the real one, or less."]}, "run_times": {"this_property": ["r²SCAN DFPT Raman tensors and χ⁽²⁾ with their ground state (8 atoms, 4×4×4 k-mesh, 11×11×11 k-mesh for the density and further k-points of its own for the field's response): 43 min on 16 vCPUs (AMD EPYC).", "r²SCAN+rVV10 finite-difference Γ-point phonons with their ground state (8 atoms, 175 k-points): 59 s on 16 vCPUs (AMD EPYC).", "r²SCAN DFPT permittivity and Born charges with their ground state (8 atoms, 175 k-points, 275-point k-mesh for the density and further k-points of its own for the field's response): 3.4 min on 16 vCPUs (AMD EPYC).", "Together these used 13 vCPU-hours."]}}